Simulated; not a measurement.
{"formula": "Ba2SrCaO4", "space_group": "P2/m", "property": "orbital make-up of the electronic states", "method": {"name": "r²SCAN, with Löwdin's projections of the states", "program": "our DFT code", "known_error": "In our tests on 61 crystals, our DFT code and VASP agreed within 0.05 eV on a centre and 1 point on a share nine times in ten, but another choice of orbitals often changes a share by 10 to 60% of itself, and typically moves a centre by 0.1 eV, or by 0.3 for an early metal's d and 0.7 for a metal's p."}, "notes": ["Our DFT code projects the states on free atoms' orbitals, made orthogonal by Löwdin's method, and our own script averages over energy, so counts and shares are approximate.", "A shell's centre is the mean energy of the middle 80% of its filled states, over all its element's atoms, and its marks are the means around their 10% and 90% points. Its count includes its share of the bonds, so a formally empty shell has one too.", "What a shell has below the lowest energy that is counted, as in the 2s bands of N, O and F, is left out, so its count can be short.", "Energies are from the valence-band top, and states are counted down to −12 eV, or −17 for Ba 5p. A shell may have gaps between its marks, so its centre is a mean and needn't be a level. Weight in a distant band can pull a mark far out, and the centre too.", "The shares of the highest filled and the lowest empty state are means over any states that are degenerate with them. Those within 0.3 eV can differ, since a flatter band nearby can outweigh that state.", "The rest of the states lies in shells that aren't named, such as most elements' outer s, or in no orbital, as between the atoms. Most metals' empty p shells aren't projected on, so their neighbours' counts and shares take in part of that weight.", "The empty d shells of Ba, Sr and Ca are projected on for the shares, and not for the counts.", "The d shells of Ba, Sr and Ca are wide enough to take in part of the neighbours' states, so their weight in the filled states can be too high.", "These states are calculated without spin–orbit coupling, which would split Ba 5p.", "The remaining notes are on the crystal's structure and ground state.", "The gap in r²SCAN is typically 20 to 30% too narrow, by our tests."], "structure": {"cell": {"a": 6.422, "b": 3.712, "c": 6.491, "beta": 109.21}, "sites": [["Ba", "1a", 0, 0, 0], ["Ba", "1e", 0.5, 0.5, 0], ["Sr", "1f", 0, 0.5, 0.5], ["Ca", "1g", 0.5, 0, 0.5], ["O", "2m", 0.2499, 0, 0.7283], ["O", "2n", 0.2635, 0.5, 0.2737]], "relaxed_in": "r²SCAN", "starting_structure": "a calculated one from the Alexandria database"}, "values": {"filled_shells": {"Ba 5p": {"electrons_per_atom": 5.9, "centre_eV": -10.86, "lower_mark_eV": -11.6, "upper_mark_eV": -10.0}, "O 2p": {"electrons_per_atom": 5.4, "centre_eV": -0.87, "lower_mark_eV": -1.6, "upper_mark_eV": -0.3}}, "shares_within_0.3_eV_of_the_valence_band_top_percent": {"O 2p": 88, "Ba 5d": 3, "Sr 4d": 2, "Ca 3d": 1, "the rest": 6}, "shares_within_0.3_eV_of_the_conduction_band_bottom_percent": {"Ba 5d": 67, "Sr 4d": 16, "Ca 3d": 12, "O 2p": 4, "the rest": 1}, "shares_of_the_highest_filled_state_percent": {"O 2p": 93, "the rest": 7}, "shares_of_the_lowest_empty_state_percent": {"Ba 5d": 67, "Sr 4d": 18, "Ca 3d": 11, "O 2p": 3, "the rest": 1}}, "ground_state": {"method": "r²SCAN", "program": "our DFT code", "energy_above_hull_meV_per_atom": 72, "magnetic_order": "none"}, "notes_on_the_results": {"notes": ["The highest energy at which Ba 5p holds most of the states is −10.22 eV, and the next band begins 8.00 eV above that."]}, "run_times": {"this_property": ["Our DFT code, r²SCAN single point with density of states, 2 runs (8 atoms, 112 k-points, 1,215-point k-mesh for the density of states): 16 to 18 s each on 16 vCPUs (AMD EPYC).", "Of these, the runs added for the analysis of the shells (methods run: r²SCAN) used 4.8 vCPU-minutes.", "Of these, the runs added for the analysis of the band edges (methods run: r²SCAN) used 4.3 vCPU-minutes.", "A calculation may also rest on runs that weren't added for it."]}}